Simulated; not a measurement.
{"formula": "(NH4)2VO(P2O7)", "space_group": "P4bm", "property": "altermagnetism and spin splitting", "method": {"name": "r²SCAN+U+rVV10 (U = 1 eV on V)", "program": "dft", "known_error": "Its classing of a given order agreed with a second analysis for all 137 antiferromagnets in our tests, and r²SCAN overstated the largest splitting by 40% in the one metal that we set against photoemission (Yang et al., arXiv:2405.12575)."}, "notes": ["These values belong to the calculated collinear order, which may well not be the real one, and another order would have others.", "The splittings leave out spin–orbit coupling, and are between each band and the same band of the other spin at its k-point. Bands are paired in order of energy, which understates a splitting where they cross.", "A mean splitting is over a k-mesh with points where symmetry allows no splitting, which in our tests made it typically 5% too low, and can hide most of a small one.", "The remaining notes are on the crystal's structure and ground state.", "r²SCAN+U+rVV10 can choose the wrong magnetic order, or give one to a crystal that really has none.", "A U can give moments to a compound with one d electron that really has none, as it does the metal SrVO₃, and VO₂, whose ions really pair."], "values": {"is_altermagnet": true, "largest_spin_moment_within_a_sphere_μB": 0.71, "wave_type": "g", "mean_splitting_in_the_top_1_eV_of_filled_states_eV": 0.0, "mean_splitting_in_the_bottom_1_eV_of_empty_states_eV": 0.001, "largest_splitting_in_those_filled_states_eV": 0.001, "is_clearly_below_other_sorts_of_order": false, "best_other_order_less_best_altermagnet_meV_per_magnetic_atom": 0.0}, "structure": {"cell": {"a": 8.354, "c": 5.569}, "sites": [["N", "4c", 0.1687, 0.6687, 0], ["H", "4c", 0.1841, 0.6841, 0.1796], ["H", "4c", 0.2457, 0.7457, -0.0909], ["H", "8d", 0.0524, 0.6911, 0.9506], ["V", "2a", 0, 0, 0.4861], ["P", "4c", 0.3714, 0.8714, 0.4971], ["O", "2a", 0, 0, 0.7709], ["O", "2b", 0.5, 0, 0.3991], ["O", "4c", 0.3715, 0.8715, 0.7668], ["O", "8d", 0.076, 0.214, 0.3834]], "relaxed_in": "r²SCAN+U+rVV10 (U = 1 eV on V)", "starting_structure": "a calculated one from the Materials Project"}, "ground_state": {"method": "r²SCAN+U+rVV10", "program": "dft", "energy_above_hull_meV_per_atom": 14, "magnetic_order": "antiferromagnetic"}, "notes_on_the_results": {"notes": ["In the calculated order, spins are parallel out to 5.57 Å, and opposed in all of the V–V pairs at 5.91 Å and in all at 8.12 Å. The real crystal's pattern can be another.", "It is an altermagnet, of g-wave type. No translation or inversion takes one spin's atoms to the other's, but a mirror does. So the two spins' bands are split, with a sign that changes across four surfaces through Γ. Of the orders that were searched, the best that isn't an altermagnet lies within 0.5 meV per V of it, which is too close to rank. That compares the best order of each sort on the structure and k-points of the search's rougher runs, and so leaves out what each gains by relaxing. An order that alternates from cell to cell is no altermagnet. For each of the 5 distinct ways to double the cell, the one that is most like this order was also run, with no atom moved from this order's own relaxed structure. The lowest of those, which alternates across the (001) planes, lies within 0.5 meV per V of it, which is too close to rank. The energy that is given for the best other order counts the lowest of the doubled cells too."]}, "run_times": {"this_property": ["r²SCAN+U+rVV10 single point, 6 runs (spin-polarised): from 28 s (42 atoms, 64 k-points) to 64 s (84 atoms, 32 k-points) on 16 vCPUs (AMD EPYC), summing to 4.0 min."]}}